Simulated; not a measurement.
{"formula": "Ag2NiPdO4", "space_group": "P2/m", "property": "magnetic moments under pressure", "method": {"name": "r²SCAN+U (U = 2.4 eV on Ni), from cells of slightly less and more volume with the shape and atoms relaxed, at 0 K", "program": "dft", "known_error": "In our tests of r²SCAN on three strongly magnetic metals, the net moment's fall with pressure was within 12% of the measured one in two of them, but three times too small in YFe₂, and in 29 crystals whose d ln m/d ln V was 1 or more, another meta-GGA found no magnetic order in half, and typically differed by a factor of two in the rest."}, "notes": ["The remaining notes are on the crystal's structure and ground state.", "r²SCAN+U can choose the wrong magnetic order, or give one to a crystal that really has none."], "caution": "The crystal's structure or ground state is in some doubt; see the notes after the results.", "values": {"log_moment_slope_with_log_volume": 0.02, "hydrostatic_bulk_modulus_GPa": 140}, "structure": {"cell": {"a": 5.28, "b": 3.045, "c": 6.454, "beta": 106.17}, "sites": [["Ag", "1a", 0, 0, 0], ["Ag", "1e", 0.5, 0.5, 0], ["Ni", "1f", 0, 0.5, 0.5], ["Pd", "1g", 0.5, 0, 0.5], ["O", "2m", 0.1158, 0, 0.3347], ["O", "2n", 0.3975, 0.5, 0.664]], "relaxed_in": "r²SCAN+U (U = 2.4 eV on Ni)", "starting_structure": "a calculated one, made by putting other elements into a structure from the Materials Project or the Crystallography Open Database and relaxing it with the learned potential PET-OMat"}, "ground_state": {"method": "r²SCAN+U", "program": "dft", "energy_above_hull_meV_per_atom": 0, "magnetic_order": "antiferromagnetic"}, "notes_on_the_results": {"notes": ["With 2% less and more volume (steps of 0.02 in ln V), and the shape and atoms relaxed, in the same magnetic order, the pressure changes by +2.93 and −2.68 GPa, which is a bulk modulus of 140 GPa. Each 1% of volume changes a by 0.47%, b by 0.41% and c by 0.13%, and the angles too.", "The integral of the spin density's size, which is 0.24 μB per atom, changes by −0.05% when squeezed and by +0.04% when stretched, so d ln m/d ln V is 0.02.", "The remaining notes are on the crystal's structure and ground state.", "The crystal comes out as a metal with its U, which suits insulators: a U favours moments, and an order of charges or orbitals that would open a gap can be missed."]}, "run_times": {"this_property": ["r²SCAN+U relaxation in a fixed cell, 7 runs (16 atoms, 480 k-points, spin-polarised): from 38 s (2 steps) to 1.7 min (4 steps) on 16 vCPUs (AMD EPYC), summing to 7.5 min."]}}